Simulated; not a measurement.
{"formula": "Mg12AgIn3", "space_group": "P4/mmm", "property": "optical response and colour of a metal", "method": {"name": "r²SCAN", "program": "dft", "known_error": "In our tests on 21 metals, its reflectance near 633 nm missed the measured one by 4 percentage points in the median, but by 19 to 28 in copper, TiN and AuAl₂, and in an earlier test by 38 in VN."}, "notes": ["The spectrum is that of independent particles, without local fields or spin–orbit coupling. The free electrons' damping isn't calculated, but taken as 0.1 eV. The transitions between bands are smeared by 0.1 eV, and their lifetimes, which would smooth peaks and dips, are left out.", "A reflectance is a flat surface's at normal incidence, and the colour is that of its mirror reflection in daylight. They and ε are means over polarisations. The film is free-standing and has that mean ε, and the sunlight is AM1.5G. The sphere is far smaller than the wavelength, and a value for a range is a mean over photon energy. The dip is the lowest clear local minimum from 390 to 750 nm, and its place is only rough.", "The lowest plasmon is taken as the first energy at which ε₁ rises through zero with an ε₂ under 2, or under 5 if that zero is sharp. The strongest peak of energy loss can lie far higher. Over 8 eV ε₁ often grazes zero, so the plasmon can be many eV wide, and another zero could have counted. Its energy hasn't been tested against measurement."], "structure": {"cell": {"a": 4.43, "c": 17.618}, "sites": [["Mg", "1a", 0, 0, 0], ["Mg", "1b", 0, 0, 0.5], ["Mg", "2g", 0, 0, 0.245], ["Mg", "4i", 0, 0.5, 0.1175], ["Mg", "4i", 0, 0.5, 0.3726], ["Ag", "1c", 0.5, 0.5, 0], ["In", "1d", 0.5, 0.5, 0.5], ["In", "2h", 0.5, 0.5, 0.2447]], "relaxed_in": "r²SCAN", "starting_structure": "a calculated one from the Alexandria database"}, "values": {"unscreened_plasma_energy_of_free_electrons_eV": 6.49, "least_unscreened_plasma_energy_over_polarisations_eV": 5.69, "polarisation_of_plasmon_and_onset": "across c", "lowest_plasmon_eV": 11.16, "interband_onset_eV": null, "reflectance_percent": {"450 nm": 83, "550 nm": 82, "633 nm": 86, "650 nm": 86}, "permittivity_at_633_nm": {"ε1": -28, "ε2": 13}, "dip_in_reflectance": {"wavelength_nm": 510, "reflectance_percent": 80}, "interband_ε2": {"0.5 eV": 151, "0.75 eV": 60, "1 eV": 51, "1.25 eV": 51, "1.5 eV": 33, "2 eV": 12, "3 eV": 5.6, "5 eV": 1.0}, "plasmonic_quality_−ε1/ε2_at_633_nm": 2.1, "colour_CIELAB": {"L*": 93, "a*": 3, "b*": 0, "C*": 3}, "sunlight_absorbed_by_an_opaque_piece_percent": 15, "daylight_through_a_10_nm_film_percent": 22, "width_of_hyperbolic_range_eV": 0.0, "absorption_of_a_small_sphere_in_water_um2_per_um3": {"400 to 700 nm": 7.5, "700 to 1350 nm": 1.6}, "mean_interband_ε2_from_800_to_2500_nm": 60}, "ground_state": {"method": "r²SCAN", "program": "dft", "energy_above_hull_meV_per_atom": 16, "magnetic_order": "none"}, "notes_on_the_results": {"notes": ["The free electrons' plasma energy is 6.49 eV (6.9 across c and 5.7 along c). The plasmon is given for light polarised across c, where the crystal conducts best. With the transitions between bands, the lowest plasmon lies at 11.16 eV, where that polarisation's ε₁ rises through zero and ε₂, with the free electrons' part, is 0.20.", "For light polarised across c, the ε₂ of the transitions between bands is already over 1 at 0.3 eV, the lowest energy that is looked at, so no onset is given. A clear window, in which it stays under 1 just above the plasmon, is looked for only where the plasmon lies under 5 eV.", "The absorption of a small sphere of it in water has no strong, clear peak between 0.5 and 5 eV, but rises to 242 μm² per μm³ by 5 eV. The sphere's plasmon needs ε₁ near −3.5 and a small ε₂."]}, "run_times": {"this_property": ["r²SCAN single point with independent-particle optics (16 atoms, 196 k-points, 98-point k-mesh for the optics, 192 bands, k·p interpolation between the k-points): 2.4 min on 4 vCPUs (AMD EPYC)."]}}